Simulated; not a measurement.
{"formula": "Cu3Ta7O19", "space_group": "P6_3/m", "property": "core-level binding energy in X-ray photoemission", "of": {"line": "O 1s"}, "method": {"name": "HSE06 without the valence electrons' spin–orbit coupling, with a core electron taken out of one atom in a supercell of 174 atoms, and the valence electrons relaxed (ΔSCF)", "program": "dft", "known_error": "In our tests without moments, this calculation in HSE06 missed 25 measured lines of B to Ti by 0.45 eV on average, mostly on the low side."}, "notes": ["The hole leaves the supercell charged. The DFT code adds 0.22 eV for its periodic images, with the electrons' permittivity of 5.9 to 6.3 that it gives in r²SCAN.", "Counted from the valence band's top, an energy tells as much of that top as of the atom's charge, and a spectrum that is counted from the Fermi level would lie higher.", "The sites of O are numbered as the structure lists them, and a value without a site is the mean over its atoms.", "The energies are the calculation's own, with no measured line to set their scale. In the supercell, the DFT code's search for a lower state of the electrons was off. Satellites, vibrations and surfaces are left out.", "The remaining notes are on the crystal's structure and ground state.", "r²SCAN binds monovalent Cu in oxides too weakly against divalent Cu and the metal, by about 0.1 eV for each Cu atom in our test against measurement. So it makes Cu₂O unstable against CuO and Cu, though the real one is stable.", "r²SCAN puts Cu's and Ag's filled d levels too high, so such a compound's gap is typically 0.8 to 1.5 eV too narrow, and can close."], "values": {"binding_energy_from_the_valence_band_top_eV": 528.47, "binding_energy_from_the_valence_band_top_by_site_eV": {"O1": 528.58, "O2": 528.77, "O3": 528.36, "O4": 528.69, "O5": 528.18}, "counted_from": "the valence band's top"}, "structure": {"cell": {"a": 6.229, "c": 20.213}, "sites": [["Cu", "6g", 0.5, 0, 0], ["Ta", "2b", 0, 0, 0], ["Ta", "12i", 0.0295, 0.3354, 0.1566], ["O", "4e", 0, 0, 0.1623], ["O", "4f", "1/3", "2/3", 0.1376], ["O", "6h", 0.0749, 0.362, 0.25], ["O", "12i", 0.029, 0.2773, 0.0563], ["O", "12i", 0.0855, 0.4196, 0.6543]], "relaxed_in": "r²SCAN", "starting_structure": "a calculated one from the Materials Project"}, "ground_state": {"method": "r²SCAN", "program": "dft", "energy_above_hull_meV_per_atom": 20, "magnetic_order": "none"}, "notes_on_the_results": {"notes": ["The same calculation in plain r²SCAN gives a mean of 529.87 eV. Part of that difference is the core's own, and alike in all of the element's crystals."]}, "run_times": {"this_property": ["HSE06 single point (58 atoms, 12 k-points): 70 s on 16 vCPUs (AMD EPYC).", "r²SCAN DFPT permittivity and Born charges with their ground state (58 atoms, 50 k-points, further k-points of its own for the field's response): 2.8 min on 16 vCPUs (AMD EPYC).", "pydefect, image-charge correction: 2 s on 4 vCPUs (AMD EPYC).", "HSE06 ΔSCF core-level binding energy from a ground state and a spin-polarised core-hole run, 5 runs (174 atoms, 4 k-points): 71 min to 3.6 h each on 32 vCPUs (Intel Xeon), summing to 12 h.", "r²SCAN single point (58 atoms, 12 k-points): 22 s on 4 vCPUs (AMD EPYC).", "r²SCAN ΔSCF core-level binding energy from a ground state and a spin-polarised core-hole run, 5 runs (174 atoms, 4 k-points): 4.1 to 9.3 min each on 16 vCPUs (AMD EPYC), summing to 34 min.", "Together these used 397 vCPU-hours."]}}